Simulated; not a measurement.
{"formula": "V5RuSi2", "space_group": "P-4m2", "property": "relaxed structure and formation energy", "method": {"name": "r²SCAN", "program": "dft", "known_error": "On alloys and other crystals with few anions or none in our tests, it missed measured formation enthalpies by 0.05 eV per atom and volumes by 1.5% on average. Its competing phases and elements may have used any of our builds. Put on one zero, their energies agreed within 0.13 meV per atom in nine of ten, but about one magnetic run in fifty ended in another state."}, "notes": ["A learned potential took the relaxation's first steps, and DFT finished it. No distortion of lower symmetry was looked for, except any that an order of spins or orbitals brings, so the crystal may be unstable against one.", "The hull is built from a list of measured and predicted phases of these elements, in the same method. Most of those were relaxed by a learned potential and then loosely by DFT, which in a few left the potential's cell as it was.", "In our tests the cohesive energies of 22 transition metals missed by 0.4 eV per atom on average, and a compound carries its elements' errors in proportion.", "The states at the Fermi level are averaged over about 0.1 eV.", "A label such as V1 counts that element's sites, in the structure's order.", "The formation energy is relative to bcc V, hcp Ru and diamond Si.", "Our list of phases has no other structure of this formula, so none was compared."], "structure": {"cell": {"a": 4.644, "c": 4.706}, "sites": [["V", "1a", 0, 0, 0], ["V", "4k", 0.2514, 0.5, 0.2488], ["Ru", "1d", 0, 0, 0.5], ["Si", "2g", 0, 0.5, 0.7579]], "relaxed_in": "r²SCAN", "before_relaxation": {"source": "a guess, made by putting other elements into another crystal's structure, and relaxing or resizing it with learned potentials", "space_group": "P-4m2", "cell": {"a": 4.65, "c": 4.709}, "sites": [["V", "1a", 0, 0, 0], ["V", "4k", 0.2525, 0.5, 0.2503], ["Ru", "1d", 0, 0, 0.5], ["Si", "2g", 0, 0.5, 0.7568]]}}, "values": {"formation_energy_eV_per_atom": -0.633, "energy_above_hull_meV_per_atom": 0, "cohesive_energy_eV_per_atom": 5.51, "band_gap_eV": 0.0, "states_at_fermi_level_per_eV_per_atom": 0.48, "unenhanced_sommerfeld_coefficient_mJ_per_K2_per_mol_of_atoms": 1.14, "density_g_per_cm3": 6.74, "volume_Å3_per_atom": 12.69, "magnetic_order": "none", "dimensions_of_bonding": 3, "is_polar": false, "nearest_neighbours_Å": {"V–V": 2.31, "V–Ru": 2.35, "V–Si": 2.59}, "neighbours": {"V1": "2 Ru at 2.35 Å, 4 Si at 2.59 Å and 8 V at 2.85 Å", "V2": "8 V (2 at 2.31 to 2.34 and 6 at 2.85 to 2.87 Å), 4 Si (3 at 2.59 and 1 at 2.67 Å) and 2 Ru at 2.86 Å", "Ru": "10 V (2 at 2.35 and 8 at 2.86 Å) and 4 Si at 2.62 Å", "Si": "10 V (8 at 2.59 and 2 at 2.67 Å) and 2 Ru at 2.62 Å [icosahedron]"}, "shortest_distances_of_other_pairs_Å": {"Si–Si": 4.0}, "lowest_mixture_of_other_formulas": [{"formula": "V3Si", "space_group": "Pm-3n", "share_of_atoms": 0.5, "formation_energy_eV_per_atom": -0.509, "structure_is_from": "the Materials Project"}, {"formula": "V2RuSi", "space_group": "Ama2", "share_of_atoms": 0.5, "formation_energy_eV_per_atom": -0.624, "structure_is_by_analogy": true}], "energy_above_that_mixture_meV_per_atom": -66}, "notes_on_the_results": {"notes": ["The relaxed crystal is itself among the listed phases, one built by analogy with a form of V₅MoSi₂.", "No lower state came from starting with parallel or opposed spins."]}, "run_times": {"relaxation_and_ground_state": ["The learned potential PET-OMat, first guess at the structure, which DFT may not use (8 atoms): 10 s on 4 vCPUs (AMD EPYC).", "r²SCAN single point, 11 runs: from 8 s (8 atoms, 320 k-points, light settings) to 36 s (16 atoms, 196 k-points, spin-polarised, light settings) on 4 vCPUs, summing to 3.6 min.", "r²SCAN single point (16 atoms, 160 k-points, spin-polarised, light settings): 15 s on 16 vCPUs (AMD EPYC).", "r²SCAN relaxation (8 atoms, 360 k-points, 6 steps): 13 s on 4 vCPUs (Intel Xeon).", "r²SCAN single point with band energies (8 atoms, 432 k-points, bands at 209 k-points): 24 s on 4 vCPUs (Intel Xeon).", "Together these used 21 vCPU-minutes."]}}